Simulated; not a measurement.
{"formula": "In2BP3O12", "space_group": "P6_3/m", "property": "relaxed structure and ground state", "method": {"name": "BLYP", "program": "dft", "in_general": "The crystal is relaxed with density functional theory in a plane-wave PAW code, using BLYP, a GGA functional, with spin. DFT starts from a learned potential's guess (PET-MAD or PET-OMat) where that lies near the starting structure, and from the starting structure too where the guess goes far. A few collinear magnetic orders are tried wherever a moment survives, and the relaxation keeps the starting symmetry unless such an order lowers it. All this is at 0 K, for perfectly ordered crystals, without zero-point energy, spin–orbit coupling, a Hubbard U or long-range dispersion forces."}, "values": {"volume_Å3_per_atom": 13.56, "density_g_per_cm3": 3.57, "formation_energy_eV_per_atom": -2.099, "band_gap_eV": 3.65, "least_direct_gap_eV": 3.65, "magnetic_order": "none"}, "structure": {"cell": {"a": 8.409, "c": 7.97}, "sites": [["In", "4f", "1/3", "2/3", 0.0431], ["B", "2a", 0, 0, 0.25], ["P", "6h", 0.3507, 0.0413, 0.25], ["O", "6h", 0.0529, 0.1832, 0.25], ["O", "6h", 0.1282, 0.5086, 0.25], ["O", "12i", 0.1509, 0.7291, 0.588]], "relaxed_in": "BLYP", "starting_structure": "a measured one from the Crystallography Open Database", "before_relaxation": {"space_group": "P6_3/m", "cell": {"a": 8.17, "c": 7.737}, "sites": [["In", "4f", "1/3", "2/3", 0.0442], ["B", "2a", 0, 0, 0.25], ["P", "6h", 0.3506, 0.0417, 0.25], ["O", "6h", 0.0611, 0.188, 0.25], ["O", "6h", 0.1251, 0.5137, 0.25], ["O", "12i", 0.1539, 0.7338, 0.5866]]}}, "measured": ["Measured at an unlisted temperature: a = 8.170 Å and c = 7.737 Å (Zhang et al., Journal of Solid State Chemistry, 2010; COD 1563587). The relaxed volume is 9.1% larger. In the measured cell, the relaxed fractional coordinates put every atom within 0.06 Å of its measured place."], "notes_on_the_results": {"notes": ["Relaxed In₂BP₃O₁₂: space group P6_3/m, 36 atoms in the primitive cell, 13.56 Å³ per atom, 3.57 g/cm³", "Neighbours: In has 6 O (3 at 2.13 and 3 at 2.27 Å) [InO₆ octahedron, angles 73 to 98°]. B has 3 O at 1.37 Å. P has 4 O (2 at 1.52, 1 at 1.57 and 1 at 1.61 Å). O1 has 1 B at 1.37 Å and 1 P at 1.61 Å (B–O–P 138°). O2 has 1 P at 1.57 Å and 2 In at 2.27 Å. O3 has 1 P at 1.52 Å and 1 In at 2.13 Å (P–O–In 143°). The shortest In–In distance is 3.30 Å.", "Formation energy: −2.099 eV per atom, from tetragonal In (space group I4/mmm), α-rhombohedral B (space group R-3m), black P (space group Cmce; measured enthalpies usually start from red P or else from white P, which lies higher) and O₂ molecules.", "Magnetism: no moments survive from a start with parallel spins.", "Band gap (BLYP): 3.65 eV, direct, at Γ."]}, "run_times": {"this_calculation": ["The learned potential PET-MAD, first guess at the structure, which DFT may not use (36 atoms): 11 s on 4 vCPUs (AMD EPYC).", "BLYP single point (36 atoms, 3×3×3 k-mesh, spin-polarised): 12 s on 4 vCPUs (AMD EPYC).", "BLYP single point (36 atoms, 5×5×5 k-mesh): 8 s on 16 vCPUs (AMD EPYC).", "BLYP relaxation (36 atoms, 3×3×3 k-mesh, 8 steps): 7 s on 16 vCPUs (AMD EPYC).", "BLYP single point with band energies (36 atoms, 3×3×3 k-mesh, bands at 48 k-points): 9 s on 16 vCPUs (AMD EPYC).", "BLYP single point with band energies (36 atoms, 3×3×3 k-mesh, bands at 3 k-points): 6 s on 4 vCPUs (AMD EPYC).", "Together these used 8.3 vCPU-minutes."]}}